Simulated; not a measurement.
{"formula": "SrCaP2", "space_group": "P-62m", "property": "point defect", "of": {"defect": "Ge on P's site", "site": ["P", "2e", 0, 0, 0.194]}, "method": {"name": "HSE06 supercell at one k-point, with the atoms held where r²SCAN+rVV10 left them after a search in PBEsol, and corrected for its size", "program": "VASP 6.6.1, with our DFT code for the band gap and the permittivities, and pydefect 0.10.1 for the correction"}, "notes": ["Charges from +3 to −1 were calculated, in a supercell of 48 atoms whose images lie 9.8 Å apart. There, at one mean-value k-point, away from Γ, VASP relaxed 15 defect structures with PBEsol, and then, with r²SCAN+rVV10, the best at each charge that the defect held. A relaxation stops, often at its first step in the second functional, once it is predicted to gain under 4 meV more in the first or 8 meV in the second, and that gain is counted. One that runs out of steps may have up to 50 meV left. The size correction (after Kumagai and Oba) uses a static permittivity of 9.7 to 14.4 by axis. Of two sites it is on the one that is lowest at a charge of −1, by 0.17 eV in PBEsol. Its other charges were started only there, and on another site its levels may differ.", "Each charge's spin was chosen at a k-point that splits degenerate levels, and in PBEsol unless another came close there, so a higher one may be the true one. Only the nearest neighbours are listed, so longer bonds may be left out."], "caution": "Some of these results are doubtful; see the notes after them.", "structure": {"cell": {"a": 7.794, "c": 5.924}, "sites": [["Sr", "3f", 0.3618, 0, 0], ["Ca", "3g", 0.6927, 0, 0.5], ["P", "2e", 0, 0, 0.194], ["P", "4h", "1/3", "2/3", 0.3093]], "relaxed_in": "r²SCAN+rVV10", "starting_structure": "a calculated one, made by putting other elements into a structure from the Materials Project or the Crystallography Open Database and relaxing it with the learned potential PET-OMat"}, "values": {"host_band_gap_eV": 1.14, "stable_charges": [1, 0, -1], "transition_levels": [{"charges": "+1/0", "above_valence_band_eV": 0.1, "below_conduction_band_eV": 1.03}, {"charges": "0/-1", "above_valence_band_eV": 0.56, "below_conduction_band_eV": 0.58}]}, "ground_state": {"method": "r²SCAN+rVV10", "program": "our DFT code", "energy_above_hull_meV_per_atom": 0, "magnetic_order": "none"}, "notes_on_the_results": {"notes": ["VASP then ran HSE06 on five of the defect's structures and on the perfect cell, with the atoms held. Those are the states that were stable in r²SCAN or might become so, and the hybrid hasn't tested any other charge. The valence-band top is the perfect cell's highest level, moved by r²SCAN's step from its k-point to the true top, and the gap of 1.1 eV is HSE06's by our DFT code.", "As the Fermi level rises through the gap, the defect's charge goes from +1 to 0, then −1. (+1/0) lies 0.10 eV above the valence-band top and 1.03 eV below the conduction-band bottom. (0/−1) lies 0.56 eV above the valence-band top and 0.58 eV below the conduction-band bottom.", "Counting from the valence-band top, the study from r²SCAN+rVV10's energies, in the same gap, has (+1/0) at 0.17 eV; (0/−1) at 0.57 eV.", "At a charge of −1, it has 1 P at 2.44 Å, where P had 1 P at 2.30 Å. At a charge of 0, with one unpaired electron and 48% of the atoms' spin on one Ge, it has 1 P at 2.36 Å, where P had 1 P at 2.30 Å. At a charge of +1, with two unpaired electrons and 42% of the atoms' spin on one Ge, it has 1 P at 2.32 Å, where P had 1 P at 2.30 Å.", "In HSE06 some of the charge is in a band at a charge of +2, so that state is left out.", "The level (+1/0) lies so near the valence-band top that the charge +1 may not be stable.", "The remaining notes are on the crystal's structure and ground state.", "At its size, the gap in r²SCAN+rVV10 is typically 20 to 40% too narrow, by our tests, and can be under half the real one."], "on_the_method": {"known_error": "Only two deep acceptors' levels were checked, which were 0.06 and 0.13 eV deeper than measured."}}, "run_times": {"this_property": ["Our DFT code, r²SCAN single point, 2 runs (12 atoms): 8 s (36 k-points) and 18 s (175 k-points) on 4 vCPUs (AMD EPYC).", "Our DFT code, r²SCAN single point with band energies (12 atoms, 96 k-points, bands at 65 k-points): 12 s on 16 vCPUs (AMD EPYC).", "Our DFT code, r²SCAN single point with band energies, 2 runs (12 atoms, 96 k-points): 12 s (bands at 6 k-points) and 19 s (bands at 22 k-points) on 4 vCPUs (AMD EPYC).", "Our DFT code, HSE06 single point with band energies (12 atoms, 80 k-points, bands at 6 k-points): 1.9 min on 16 vCPUs (Intel Xeon).", "Our DFT code, r²SCAN single point with band energies (12 atoms, 80 k-points, bands at 4 k-points): 12 s on 4 vCPUs (Intel Xeon).", "Our DFT code, r²SCAN DFPT Γ-point phonons, permittivity and Born charges with their ground state (12 atoms, 96 k-points, further k-points of its own for the field's response): 1.7 min on 16 vCPUs (Intel Xeon).", "pydefect, finite-size charge corrections, 39 runs: 2 to 3 s each on 4 vCPUs, summing to 86 s.", "Its runs, timed or not, include those on the perfect crystal, and the semilocal search for the defect's structures."]}}